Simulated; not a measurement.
{"formula": "CrVO4", "space_group": "Cmcm", "property": "lattice thermal conductivity", "of": {"temperature_K": 300}, "method": {"name": "the phonons' Boltzmann equation with three-phonon, four-phonon and isotope scattering but none by spins, and wave-like tunnelling between branches, on forces from r²SCAN+U", "program": "The DFT code, phono3py 4.13 and FourPhonon 1.3, with our own scripts for the force constants", "known_error": "In our test of r²SCAN near 300 K on 44 crystals that are bonded in three dimensions, it lay typically 13% above single crystals' measured values and 50% above polycrystals', and one in ten was off by a factor of 2. None of those was a metal or a magnet, or held hydrogen."}, "notes": ["The crystal is taken as perfectly ordered, and any mixing of its elements on one kind of site, as in a solid solution, would usually lower the conductivity, and greatly if their masses differ widely.", "The conductivity is a mean over directions, for the perfect lattice as it is at 0 K, whether or not that survives to this temperature.", "The force constants were fitted to the forces in 118 randomly displaced supercells, with Born charges found by perturbation theory with PBEsol+U, on the crystal as relaxed in that, with a U of 2.8 eV on Cr and 2.4 eV on V.", "The forces are those of the antiferromagnetic state that was calculated, at 0 K. Heat that the spins carry is left out, and so is their scattering of phonons. That scattering would lower the lattice's part, above all where the spins are disordered. In our test at 300 K, MnF₂, MnO and MnTe, and NiO and Fe₂O₃ with a U, came out at 0.7 to 1.4 times their measured conductivities, but Cr₂O₃ at 3.4 times.", "The strongest bonds set the cubic forces' share, which says little of a loosely held atom.", "The carriers' medians are weighted by the heat that each mode carries, and that of the free path needn't be the product of the other two. These medians follow whichever modes still carry the heat, so more scattering can raise them.", "Branches are counted from the lowest at each wavevector.", "The phonons' mesh has 810 wavevectors, and a listed mode's share of the heat is that of all its equivalent wavevectors together. The modes nearest Γ also stand for the longer waves that the mesh misses, so their shares, and those of the lowest frequencies, depend on the mesh.", "Tunnelling between branches is in the conductivity, and is left out of the shares of the heat and of the medians.", "The grains' walls are taken to scatter every phonon. The values by axis within one grain have the bulk crystal's tunnelling.", "An element's sites are numbered in the order in which the structure lists them.", "The heat capacity and the diffusivity too are the vibrations' alone.", "Wavevectors q are in the reciprocal axes of the conventional cell.", "The remaining notes are on the crystal's structure and ground state.", "In our tests on oxides, the gap in r²SCAN with a U missed measured ones by 0.5 eV on average, and was about as often too wide as too narrow.", "r²SCAN+U can choose the wrong magnetic order, or give one to a crystal that really has none."], "values": {"conductivity_W_per_m_K": 28, "conductivity_by_axis_W_per_m_K": {"a": 29, "b": 26, "c": 29}, "isotopically_pure_conductivity_W_per_m_K": 28, "conductivity_in_100_nm_grains_W_per_m_K": 15, "conductivity_by_axis_within_one_100_nm_grain_W_per_m_K": {"a": 15, "b": 14, "c": 16}, "frequency_below_which_heat_is_carried_in_100_nm_grains_cm-1": {"50%": 130, "90%": 290}, "percent_of_heat_by_the_lowest_three_branches_in_100_nm_grains": 59, "lattice_thermal_diffusivity_mm2_per_s": 11, "isochoric_heat_capacity_MJ_per_m3_K": 2.54, "heat_carriers": {"median_free_path_nm": 77, "median_speed_km_per_s": 3.7, "median_lifetime_ps": 18, "percent_of_heat_capacity_that_carries_half_the_heat": 1.8}, "frequency_below_which_heat_is_carried_cm-1": {"50%": 98, "90%": 246}, "percent_of_heat_by_frequency_cm-1": {"0 to 50": 21, "50 to 100": 30, "100 to 150": 24, "150 to 200": 10, "200 to 250": 5, "250 to 300": 4, "over 300": 5}, "percent_of_heat_by_branch": {"1": 28, "2": 25, "3": 23, "4": 5, "5": 4, "6": 3, "7 to 36": 14}, "modes_that_carry_the_most_heat": [{"branch": 1, "at": "q = (1/9, 0, 1/9)", "equivalent_wavevectors": 4, "frequency_cm-1": 36, "speed_km_per_s": 3.9, "lifetime_ps": 160, "percent_of_heat": 1.9}, {"branch": 3, "at": "q = (0, 1/5, 0)", "equivalent_wavevectors": 2, "frequency_cm-1": 50, "speed_km_per_s": 6.0, "lifetime_ps": 90, "percent_of_heat": 1.9}, {"branch": 3, "at": "q = (1/9, 1/5, 0)", "equivalent_wavevectors": 4, "frequency_cm-1": 72, "speed_km_per_s": 7.0, "lifetime_ps": 42, "percent_of_heat": 1.8}, {"branch": 1, "at": "q = (1/9, 0, 0)", "equivalent_wavevectors": 2, "frequency_cm-1": 24, "speed_km_per_s": 3.6, "lifetime_ps": 300, "percent_of_heat": 1.8}, {"branch": 3, "at": "q = (1/9, 0, 0)", "equivalent_wavevectors": 2, "frequency_cm-1": 53, "speed_km_per_s": 7.8, "lifetime_ps": 64, "percent_of_heat": 1.8}, {"branch": 3, "at": "q = (1/9, 1/5, 1/9)", "equivalent_wavevectors": 8, "frequency_cm-1": 83, "speed_km_per_s": 6.6, "lifetime_ps": 26, "percent_of_heat": 1.7}, {"branch": 3, "at": "q = (0, 0, 1/9)", "equivalent_wavevectors": 2, "frequency_cm-1": 40, "speed_km_per_s": 6.3, "lifetime_ps": 100, "percent_of_heat": 1.6}, {"branch": 1, "at": "q = (0, 1/5, 0)", "equivalent_wavevectors": 2, "frequency_cm-1": 29, "speed_km_per_s": 3.6, "lifetime_ps": 210, "percent_of_heat": 1.6}], "heat_capacity_weighted_anharmonic_linewidth_percent_of_frequency": 0.64, "cubic_forces_at_classical_thermal_displacements_percent_of_harmonic": 14, "four_phonon_percent_of_heat_carrying_phonons_scattering": 3, "tunnelling_percent_of_conductivity": 1}, "structure": {"cell": {"a": 5.57, "b": 8.249, "c": 6.014}, "sites": [["Cr", "4a", 0, 0, 0], ["V", "4c", 0, 0.3561, 0.25], ["O", "8f", 0, 0.2362, 0.0297], ["O", "8g", 0.2349, 0.9787, 0.25]], "relaxed_in": "r²SCAN+U (U = 1 eV on Cr and 1 eV on V)", "starting_structure": "a measured one from the Crystallography Open Database"}, "ground_state": {"method": "r²SCAN+U", "program": "dft", "energy_above_hull_meV_per_atom": 0, "magnetic_order": "antiferromagnetic"}, "notes_on_the_results": {"notes": ["The conductivity would be 3% higher without four-phonon scattering, and unchanged in the relaxation-time approximation.", "Our own correction for the longest sound waves, which phono3py's mesh samples poorly, gives 11% of the conductivity.", "By the fitted force constants, the lowest optical mode at Γ is 167 cm⁻¹, moving the atoms mostly along c, with 51% of its kinetic energy on O (50% on O1) and 49% on V; and the lowest mode of the waves that double the cell, at q = (1/2, 1/2, 0), is 95 cm⁻¹, moving the atoms mostly along b, with 37% of its kinetic energy on O (22% on O1 and 15% on O2), 34% on Cr and 29% on V.", "A separate calculation of its harmonic spectrum, by frozen waves, found no imaginary mode at its own wavevectors."]}, "run_times": {"this_property": ["Drawing of randomly displaced supercells: 2 s on 4 vCPUs (AMD EPYC).", "r²SCAN+U single point, 104 runs (spin-polarised): from 12 s (48 atoms, 6 k-points) to 40 s (60 atoms, 12 k-points) on 16 vCPUs, summing to 31 min.", "r²SCAN+U single point, 18 runs (36 atoms, spin-polarised): from 22 s (6 k-points) to 36 s (9 k-points) on 4 vCPUs (AMD EPYC), summing to 8.7 min.", "PBEsol+U single point, 2 runs (12 atoms, spin-polarised): 8 s (60 k-points) and 14 s (288 k-points) on 4 vCPUs.", "PBEsol+U relaxation (12 atoms, 60 k-points, spin-polarised, 6 steps): 9 s on 4 vCPUs (AMD EPYC 9R45).", "PBEsol+U single point with band energies, 2 runs (12 atoms, 288 k-points, spin-polarised): 21 s (bands at 113 k-points) and 32 s (bands at 42 k-points) on 4 vCPUs (Intel Xeon 6975P-C).", "PBEsol+U DFPT permittivity and Born charges with their ground state (12 atoms, 128 k-points, 512-point k-mesh for the field's response in a reduced basis, 1,024-point k-mesh for the sum of the electric susceptibility, spin-polarised): 2.2 min on 16 vCPUs (AMD EPYC).", "phono3py and FourPhonon, phonon Boltzmann transport with three-phonon scattering and randomly sampled four-phonon processes, after a fit of force constants to given forces (12 atoms, 810 three-phonon q-points): 4.5 min on 16 vCPUs (Intel Xeon).", "Together these used 11 vCPU-hours."]}}